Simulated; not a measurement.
{"formula": "KCoNp2S4", "space_group": "Cmcm", "property": "magnetic ground state among collinear orders", "method": {"name": "r²SCAN", "program": "dft", "known_error": "On compounds of Ce, Yb and the actinides in our tests, it told rightly whether a magnet has a net moment or is an antiferromagnet in 29 of 41, and gave moments to 30 of 43 that have no magnetic order."}, "notes": ["The moments are spins alone, and a site's is that within a sphere whose radius is about 0.4 of its atom's shortest bond.", "A label such as S2 counts that element's sites, in the structure's order.", "The values with spin–orbit coupling rest on a further run, with no atom moved and the spins started along c. All the others leave it out. A small change in an actinide's spin doesn't show that the coupling matters little.", "A partly filled 5f shell has several states in r²SCAN, and a calculation can end in one that is up to 0.1 eV per atom above the lowest, with another gap and another ranking of the magnetic orders.", "The moments on neptunium are the spins alone, without the orbital moment, which opposes the spin and is usually as large or larger. The real moments on neptunium, and their order, may be quite different, or they may vanish.", "The fillings of the 5f orbitals in these states weren't compared, so some of the difference between them may not be a coupling of the spins.", "r²SCAN puts the filled 5f levels of neptunium too high and the empty ones too low, so the real gap may be much wider than r²SCAN's.", "The ground state's band edges weren't searched for again with spin–orbit coupling, so its gap with that may be too wide. The ground state's two gaps alone don't show whether spin–orbit coupling has inverted the bands.", "With spin–orbit coupling a gap in r²SCAN is usually too narrow, unless the bands are inverted, so it needn't be nearer the real one than the gap without.", "r²SCAN puts the magnetic metals Cr, Fe and Co too low in energy beside many of their compounds, so this crystal's energy above the hull may be too high."], "caution": "Some of these results are doubtful; see the notes after them.", "values": {"magnetic_order": "antiferromagnetic", "kind_of_order_is_decided_in_this_method": true, "net_moment_μB_per_formula_unit": 0.0, "site_moments_μB": {"Co": [1.75, -1.75], "Np": [3.58, -3.58], "S2": [0.04, -0.04], "S3": [0.04, -0.04]}, "with_spin_orbit": {"sizes_of_spin_moments_μB": {"Co": 1.74, "Np": 3.41}}, "without_it_on_the_same_k_points": {"sizes_of_spin_moments_μB": {"Co": 1.75, "Np": 3.58}}, "list_of_orders": [{"order": "spins opposed in 3/4 of the Co–Np pairs at 3.35 Å, none of the Co–Co pairs at 3.99 Å, half of the Np–Np pairs at 4.18 Å, 3/4 of the Co–Np pairs at 5.10 Å, half of the Np–Np pairs at 5.26 Å and half at 5.69 Å", "energy_meV_per_magnetic_atom": -25}, {"order": "the ground state's order (spins opposed in half of the Co–Np pairs at 3.35 Å, all of the Co–Co pairs at 3.99 Å, half of the Np–Np pairs at 4.18 Å, all of the Co–Np pairs at 5.10 Å, none of the Np–Np pairs at 5.26 Å and all at 5.69 Å)", "energy_meV_per_magnetic_atom": -23}, {"order": "spins opposed in none of the Co–Np pairs at 3.35 Å, none of the Co–Co pairs at 3.99 Å, all of the Np–Np pairs at 4.18 Å, all of the Co–Np pairs at 5.10 Å, none of the Np–Np pairs at 5.26 Å and none at 5.69 Å", "energy_meV_per_magnetic_atom": -22}, {"order": "parallel spins", "energy_meV_per_magnetic_atom": 0}, {"order": "Co opposed to Np (spins opposed in all of the Co–Np pairs at 3.35 Å, none of the Co–Co pairs at 3.99 Å, none of the Np–Np pairs at 4.18 Å, all of the Co–Np pairs at 5.10 Å, none of the Np–Np pairs at 5.26 Å and none at 5.69 Å)", "energy_meV_per_magnetic_atom": 94}]}, "structure": {"cell": {"a": 4.007, "b": 13.851, "c": 13.906}, "sites": [["K", "4c", 0, 0.0992, 0.25], ["Co", "4c", 0, 0.826, 0.25], ["Np", "8f", 0, 0.3655, 0.0621], ["S", "4a", 0, 0, 0], ["S", "4c", 0, 0.4241, 0.25], ["S", "8f", 0, 0.2645, 0.6141]], "relaxed_in": "r²SCAN", "starting_structure": "a calculated one from the Alexandria database"}, "ground_state": {"method": "r²SCAN", "program": "dft", "energy_above_hull_meV_per_atom": 41}, "notes_on_the_results": {"notes": ["By their coarse meshes of k-points, the list's energies can be several meV off.", "Spins are opposed in half of the Co–Np pairs at 3.34 Å and in all of the Co–Co pairs at 4.01 Å. The pairs that S bridges at over 140° are Co–S–Np at 5.09 Å (176°), all opposed; Np–S–Np at 5.23 Å (145°), all parallel; and Np–S–Np at 5.74 Å (180°), all opposed.", "This is the lowest state found from 25 collinear starts. The list's distances and energies, per Co or Np atom, are from rougher runs with fewer k-points, on the structure relaxed from parallel spins. With the two compared states relaxed and with the full k-points, this state lies 26 meV per Co or Np atom below parallel spins. The order that is lowest in the list ends 1.3 meV per Co or Np atom above this one. The list leaves out further states, from −16.3 up. In the list, the states at −25, 0 and +94 are metals.", "In its magnetic order, a distortion shifts atoms by up to 0.02 Å, which is averaged out in the structure that is given."]}}